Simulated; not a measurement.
{"formula": "ZrAuSb2", "space_group": "Amm2", "property": "Bader charges", "method": {"name": "r²SCAN, with Bader's analysis of the density", "program": "our DFT code", "known_error": "In our tests on over 100 crystals, our DFT code's and VASP's mean charges of an element differed by 0.01 e in the median, and by about 0.3 e at most, in perchlorates, where our DFT code's match a calculation with all the electrons."}, "notes": ["Sites are numbered by element in the order of the structure's list, and are given only where an element's atoms differ by 0.05 e or more.", "A Bader charge is not an oxidation state: in a salt it's usually smaller, and in an alloy it also counts how the atoms share the space.", "Our own script averages the atoms' charges, and gives any maximum of the density on a bond between two like atoms of a non-metal or metalloid to those atoms.", "Electrons between the atoms, as in an electride, count as an atom's unless the density has a maximum there.", "The values leave out spin–orbit coupling."], "structure": {"cell": {"a": 4.25, "b": 3.907, "c": 11.104}, "sites": [["Zr", "2a", 0, 0, 0], ["Au", "2b", 0.5, 0, 0.1804], ["Sb", "2a", 0, 0, 0.7161], ["Sb", "2b", 0.5, 0, 0.4307]], "relaxed_in": "r²SCAN", "starting_structure": "a calculated one from the Alexandria database"}, "values": {"mean_charges_e": {"Zr": 1.54, "Au": -0.82, "Sb": -0.36}, "charges_of_unlike_sites_e": {"Sb1": -0.12, "Sb2": -0.61}, "mean_basin_volumes_Å3": {"Zr": 15.1, "Au": 23.1, "Sb": 27.0}}, "ground_state": {"method": "r²SCAN", "program": "our DFT code", "energy_above_hull_meV_per_atom": 53, "magnetic_order": "none"}, "notes_on_the_results": {"notes": ["The remaining notes are on the crystal's structure and ground state.", "The crystal's relaxation began in space group Cm with 4 atoms in the primitive cell, and ended within 0.03 Å of the higher symmetry of space group Amm2."]}, "run_times": {"this_property": ["Our DFT code, r²SCAN single point with Bader charges (4 atoms, 2,352 k-points): 28 s on 16 vCPUs (AMD EPYC)."]}}